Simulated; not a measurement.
{"formula": "ThGa", "space_group": "Pnma", "property": "relaxed structure and formation energy", "method": {"name": "r²SCAN", "program": "our DFT code", "known_error": "On alloys and other crystals with few anions or none in our tests, it missed measured formation enthalpies by 0.05 eV per atom and volumes by 1.5% on average. Its competing phases and elements may have used one too. Put on one zero, their energies agreed within 0.13 meV per atom in nine of ten, but about one magnetic run in fifty ended in another state."}, "notes": ["A learned potential took the relaxation's first steps, and DFT finished it. No distortion of lower symmetry was looked for, except any that an order of spins or orbitals brings, so the crystal may be unstable against one.", "The values with spin–orbit coupling rest on a further run, with no atom moved and the spins started along c. All the others leave it out. In our tests on ThN and ThTe, the coupling raised the formation energy by 0.01 eV per atom in our DFT code, but by 0.06 and 0.03 in VASP.", "The hull is built from a list of measured and predicted phases of these elements, in the same method. Most of those were relaxed by a learned potential and then loosely by DFT, which in a few left the potential's cell as it was.", "In our tests the cohesive energies of Th to Cm missed by up to 1 eV per atom.", "The states at the Fermi level are averaged over about 0.1 eV.", "A label such as Th1 counts that element's sites, in the structure's order.", "The formation energy is relative to fcc Th and α-Ga.", "Thorium has no stable isotope, so this crystal is radioactive."], "caution": "Some of these results are doubtful; see the notes after them.", "structure": {"cell": {"a": 16.468, "b": 4.137, "c": 6.066}, "sites": [["Th", "4c", 0.0359, 0.25, 0.2512], ["Th", "4c", 0.2863, 0.25, 0.5147], ["Ga", "4c", 0.1072, 0.25, 0.7565], ["Ga", "4c", 0.357, 0.25, 0.0069]], "relaxed_in": "r²SCAN", "before_relaxation": {"source": "a measured one from the Crystallography Open Database", "space_group": "Pnma", "cell": {"a": 16.346, "b": 4.136, "c": 6.053}, "sites": [["Th", "4c", 0.0366, 0.25, 0.2502], ["Th", "4c", 0.286, 0.25, 0.5125], ["Ga", "4c", 0.1065, 0.25, 0.7563], ["Ga", "4c", 0.3568, 0.25, 0.0052]]}}, "values": {"formation_energy_eV_per_atom": -0.602, "energy_above_hull_meV_per_atom": 0, "cohesive_energy_eV_per_atom": 4.99, "band_gap_eV": 0.0, "states_at_fermi_level_per_eV_per_atom": 0.72, "unenhanced_sommerfeld_coefficient_mJ_per_K2_per_mol_of_atoms": 1.69, "density_g_per_cm3": 9.7, "volume_Å3_per_atom": 25.83, "magnetic_order": "ferromagnetic", "kind_of_order_is_decided_in_this_method": false, "net_moment_μB_per_formula_unit": 0.34, "formation_energy_with_spin_orbit_eV_per_atom": -0.615, "band_gap_with_spin_orbit_eV": 0.0, "states_at_fermi_level_with_spin_orbit_per_eV_per_atom": 0.74, "dimensions_of_bonding": 3, "is_polar": false, "nearest_neighbours_Å": {"Ga–Ga": 2.63, "Th–Ga": 3.13}, "neighbours": {"Th1": "7 Ga at 3.13 to 3.29 Å and 6 Th (2 at 3.85, 2 at 3.86 and 2 at 3.87 Å)", "Th2": "7 Ga at 3.13 to 3.30 Å and 6 Th at 3.86 Å", "Ga1": "2 Ga at 2.63 Å (104° apart) and 7 Th at 3.13 to 3.30 Å", "Ga2": "2 Ga at 2.63 Å (104° apart) and 7 Th at 3.13 to 3.29 Å"}, "lowest_mixture_of_other_formulas": [{"formula": "Th3Ga4", "space_group": "Immm", "share_of_atoms": 0.7, "formation_energy_eV_per_atom": -0.658, "structure_is_from": "Alexandria"}, {"formula": "Th2Ga", "space_group": "I4/mcm", "share_of_atoms": 0.3, "formation_energy_eV_per_atom": -0.41, "structure_is_from": "the Materials Project"}], "energy_above_that_mixture_meV_per_atom": -18}, "measured": ["Measured at an unlisted temperature: a = 16.346 Å, b = 4.136 Å and c = 6.053 Å (Palenzona et al., Journal of the Less-Common Metals 104, 15, 1984; COD 1522652). The relaxed volume is 1.0% larger. In the measured cell, the relaxed fractional coordinates put every atom within 0.02 Å of its measured place.", "Measured: volume 25.58 Å³/atom (diffraction)."], "notes_on_the_results": {"notes": ["Another structure of this formula, one built by analogy with a form of ThAl, in space group Cmcm, is level with the crystal, and has nearly the same volume.", "The relaxed crystal is itself among the listed phases, one from the Materials Project, and the Materials Project or the COD lists a sample in its space group.", "The magnetic order is undecided, since a rougher run with opposed spins, which are slight within the atomic spheres, ended near or below parallel spins and wasn't followed up. DFT often gives a metal weak moments that the real one lacks, so this one's may not be real."]}, "run_times": {"relaxation_and_ground_state": ["Our DFT code, r²SCAN single point, 2 runs (16 atoms): 32 s (84 k-points, light settings) and 48 s (24 k-points, spin-polarised) on 4 vCPUs (AMD EPYC).", "Our DFT code, r²SCAN single point, 10 runs (16 atoms): from 17 s to 71 s (both of those: 84 k-points, spin-polarised, light settings) on 16 vCPUs (AMD EPYC), summing to 7.0 min.", "Our DFT code, r²SCAN relaxation, 3 runs (16 atoms): from 18 s (100 k-points, 5 steps) to 77 s (100 k-points, spin-polarised, 6 steps) on 16 vCPUs (AMD EPYC), summing to 2.1 min.", "Our DFT code, r²SCAN single point with band energies (16 atoms, 216 k-points, bands at 134 k-points, spin-polarised): 1.8 min on 16 vCPUs (AMD EPYC).", "Our DFT code, r²SCAN single point with density of states (16 atoms, 64 k-points, 512-point k-mesh for the density of states, spin-polarised): 60 s on 16 vCPUs (AMD EPYC).", "Our DFT code, r²SCAN+SOC single point with density of states (16 atoms, 64 k-points, 512-point k-mesh for the density of states): 19 min on 16 vCPUs (AMD EPYC).", "Together these used 8.2 vCPU-hours."]}}